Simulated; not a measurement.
{"formula": "La3GeSe2", "space_group": "Immm", "property": "Bader charges", "method": {"name": "r²SCAN+rVV10, with Bader's analysis of the density", "program": "our DFT code", "known_error": "In our tests on over 100 crystals, our DFT code's and VASP's mean charges of an element differed by 0.01 e in the median, and by about 0.3 e at most, in perchlorates, where our DFT code's match a calculation with all the electrons."}, "notes": ["A Bader charge is not an oxidation state: in a salt it's usually smaller, and in an alloy it also counts how the atoms share the space.", "Our own script averages the atoms' charges, and gives any maximum of the density on a bond between two like atoms of a non-metal or metalloid to those atoms.", "Electrons between the atoms, as in an electride, count as an atom's unless the density has a maximum there."], "values": {"mean_charges_e": {"La": 1.58, "Ge": -1.89, "Se": -1.43}, "mean_basin_volumes_Å3": {"La": 23.6, "Ge": 36.4, "Se": 33.7}}, "structure": {"cell": {"a": 4.364, "b": 6.133, "c": 13.05}, "sites": [["La", "2a", 0, 0, 0], ["La", "4i", 0, 0, 0.3385], ["Ge", "2d", 0.5, 0, 0.5], ["Se", "4j", 0.5, 0, 0.1674]], "relaxed_in": "r²SCAN+rVV10", "starting_structure": "a calculated one from the Open Quantum Materials Database"}, "ground_state": {"method": "r²SCAN+rVV10", "program": "our DFT code", "energy_above_hull_meV_per_atom": 0, "magnetic_order": "none"}, "run_times": {"this_property": ["Our DFT code, r²SCAN+rVV10 single point with Bader charges (6 atoms, 480 k-points): 34 s on 4 vCPUs (Intel Xeon)."]}}